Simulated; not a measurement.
{"formula": "CaAgZnGa2", "space_group": "I-4m2", "property": "plasma frequency and Fermi velocity", "method": {"name": "r²SCAN", "program": "The DFT code and BoltzTraP2 26.3.1", "known_error": "In our tests on 28 metals, its plasma frequencies missed the measured ones by 13% in the median and were mostly too high, most of all in the magnets Fe and FeSn, at 1.7 and 2.6 times the measured."}, "notes": ["BoltzTraP2 interpolated the bands from 444 irreducible k-points. The sums over the Fermi surface are at 300 K, without spin–orbit coupling. The plasma frequency is Drude's, unscreened. All electrons are taken to have one mean free path λ, which isn't calculated. Correlations that make electrons heavier are left out."], "structure": {"cell": {"a": 4.286, "c": 10.719}, "sites": [["Ca", "2a", 0, 0, 0], ["Ag", "2c", 0, 0.5, 0.25], ["Zn", "2d", 0, 0.5, 0.75], ["Ga", "4e", 0, 0, 0.3845]], "relaxed_in": "r²SCAN", "starting_structure": "a calculated one from the Alexandria database"}, "values": {"plasma_frequency_eV": 6.38, "rms_fermi_velocity_1e5_m_per_s": 8.65, "resistivity_times_mean_free_path_1e-16_ohm_m2": 10.9, "lowest_plasma_frequency_eV": 5.98, "highest_plasma_frequency_eV": 7.1, "resistivity_times_mean_free_path_along_best_axis_1e-16_ohm_m2": 9.88, "resistivity_times_mean_free_path_along_worst_axis_1e-16_ohm_m2": 11.6}, "ground_state": {"method": "r²SCAN", "program": "dft", "energy_above_hull_meV_per_atom": 36, "magnetic_order": "none"}, "notes_on_the_results": {"notes": ["The plasma frequency is 5.98 eV in the ab plane and 7.10 along c, with a root mean square of 6.38. On their own k-mesh, these sums have 0.41 states per eV and atom at the Fermi level.", "The resistivity times λ is 11.6 × 10⁻¹⁶ Ω m² in the ab plane and 9.88 along c, with a harmonic mean of 10.9."]}, "run_times": {"this_property": ["r²SCAN single point with band energies, 4 runs (5 atoms, 512 k-points): from 10 s (bands at 89 k-points) to 42 s (bands at 320 k-points) on 4 vCPUs (AMD EPYC), summing to 1.7 min.", "r²SCAN single point with band energies (5 atoms, 512 k-points, bands at 444 k-points): 13 s on 16 vCPUs (AMD EPYC).", "BoltzTraP2, band interpolation and Boltzmann transport, 3 runs (5 atoms, 4 bands): from 7 s (444 irreducible k-points) to 10 s (180 irreducible k-points) on 4 vCPUs (AMD EPYC), summing to 27 s.", "Together these used 12 vCPU-minutes."]}}